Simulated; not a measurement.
{"material": "LaSi on GaAs(001)", "family": "semiconductors under one contact", "design": {"semiconductor": "GaAs", "face": "(001)", "contact": "LaSi"}, "name": "LaSi on GaAs(001)", "semiconductor": "GaAs", "semiconductor_face": "(001)", "contact": "LaSi", "contact_structure": "FeB type", "contact_space_group": "Pnma", "spin": "none, so any magnetic order is left out", "terminating_element": null, "segregated_element": null, "method": "Periodic cells of alternating semiconductor and contact, each with two interfaces and its own orientation of the contact, which takes the strain. The learned potential PET-MAD chose each cell's endings and arrangement. Our DFT code then relaxed all but the semiconductor's middle in r²SCAN (PAW, 480 eV). A barrier joins r²SCAN's Fermi level to the bulk's HSE06 band edges through the electrostatic potential in that middle, with spin–orbit coupling in the valence edge. It and the interface energy are means of the cell's two interfaces. The interface energy is against the bulk semiconductor and the strained contact, whose strain energy is the learned potential's, at the chemical potentials given, which are in the middle of any range that is left free, and against the pure element for any added atoms. That with no reservoir has each cell at the potentials that favour it least, of those that the two crystals allow. A relaxation has settled once its forces are under 0.12 eV/Å and the next step promises under 0.03 eV, or once they are under 0.35 eV/Å and two steps have gained under 0.03 eV.", "check_against_measurements": {"summary": "The calculated electron barriers were compared with 84 published values, for cleanly laid metals and a few silicides on 16 semiconductors, and their difference between two semiconductors under one contact was 0.42 eV off (root mean square), or 0.38 eV without two partly finished cases. Diamond, SiC, GaN and ZnO were then set aside, as their barriers had been 0.6 to 1.2 eV off in separate checks of changing the contact, and on the other eleven it was 0.30 eV off, against 0.58 eV for predicting none, with barriers that were 0.16 eV too low on average, and nearly 0.4 eV on ZnS, ZnTe and CdTe. The difference between two contacts on one III–V crystal was worse than predicting none, and so was that between two nitrides or other such compounds on Si or Ge. On Ge, counting a later comparison, six of the seven contacts that were calculated under 0.35 eV measure 0.49 to 0.60. The ordered alloys, InAs, GaSb, AlSb, AlP, BP, BAs, BeTe, CdSe, the polar faces of CdS, compound contacts on any of these but Si and Ge, hole barriers, interface energies and the effect of changing the face are unchecked.", "properties": {"electron barrier": {"bar": "missed, with an error in a change of 0.42 eV, against a bar of 0.40 and 1.50 for predicting no change, once two partly finished cases are counted", "least_change_taken_as_resolved": "0.45 eV"}}, "failed": {"a barrier's change between two contacts on one III–V crystal": "an error in a change of 0.22 eV, against a bar of 0.40 and 0.17 for predicting no change", "a barrier's change between two nitrides or other such compounds on Si or Ge": "an error in a change of 0.36 eV, against a bar of 0.40 and 0.26 for predicting no change"}}, "notes": ["arsenic's chemical potential is against its layers as r²SCAN relaxed them, which lie much further apart than in grey arsenic", "every interface is clean and at 0 K; the search lets the outer 3 to 4 Å of each crystal mix, which for a reactive metal can take up most or all of the contact, as that may be only 11 Å thick", "the search is short and can miss the lowest arrangement, and the barriers have no image lowering or band bending", "the k-mesh is shifted to leave out the zone's centre, so states at a band's very edge aren't sampled; a negative barrier means that the Fermi level lies in the band, and its size is rough", "VASP supplied the band edges' small steps from the k-mesh to the true extrema, and the spin–orbit shift"], "caution": "Some of these results are doubtful; see the notes after them.", "electron_barrier_eV": 0.38, "hole_barrier_eV": 0.85, "hse06_band_gap_eV": 1.23, "interface_energy_J_per_m2": -1.15, "interface_energy_with_no_reservoir_J_per_m2": -0.17, "values_are": "means over the cells", "cells_without_a_result": 0, "barrier_standard_error_eV": 0.14, "barrier_standard_error_is": "from the 0.14 eV by which such a contact's cells usually scatter", "chemical_potentials_against_the_elements_eV": {"Ga": -0.45, "As": -0.45, "La": -0.8, "Si": -0.8}, "cells": [{"contact_face": "(001)", "contact_strains_percent": [-0.1, -5.6], "area_angstrom2": 64.3, "formula": "As37Ga32La23Si16", "electron_barrier_eV": 0.38, "hole_barrier_eV": 0.85, "interface_energy_J_per_m2": -1.15, "k_mesh": [4, 4, 1], "largest_force_eV_per_angstrom": 0.071, "relaxation_settled": true, "thickest_mixed_layer_angstrom": 5.5, "contact_atoms": 39, "contact_atoms_over_3.6_angstrom_from_the_semiconductors": 18, "structure_from_the_learned_potential": {"lattice_angstrom": [[8.019, 0.0, 0.0], [0.0, 8.019, 0.0], [1.102, 2.171, 40.503]], "species": ["La", "La", "Si", "Si", "As", "Si", "Si", "La", "La", "As", "La", "La", "As", "As", "As", "La", "Ga", "Ga", "Ga", "Ga", "As", "As", "As", "As", "Ga", "Ga", "Ga", "Ga", "As", "As", "As", "As", "Ga", "Ga", "Ga", "Ga", "As", "As", "As", "As", "Ga", "Ga", "Ga", "Ga", "As", "As", "As", "As", "Ga", "Ga", "Ga", "Ga", "As", "As", "As", "As", "Ga", "Ga", "Ga", "Ga", "As", "As", "As", "As", "Ga", "Ga", "Ga", "Ga", "As", "As", "As", "As", "Ga", "Ga", "Ga", "Ga", "La", "La", "As", "As", "La", "La", "As", "As", "La", "La", "Si", "Si", "La", "La", "Si", "Si", "La", "La", "Si", "Si", "Si", "Si", "La", "La", "La", "La", "Si", "Si", "Si", "Si", "La", "La"], "cartesian_positions_angstrom": [[2.892, 5.674, -16.282], [6.897, 5.706, -16.294], [0.898, 3.317, -16.194], [4.924, 3.457, -16.204], [4.796, 7.895, -16.271], [2.957, 2.898, -14.934], [6.898, 2.861, -14.93], [1.015, 0.577, -14.382], [5.04, 0.732, -13.568], [7.121, 6.574, -13.447], [4.994, 4.653, -12.837], [1.02, 4.264, -13.082], [2.756, 6.705, -12.72], [7.95, 2.015, -11.473], [3.928, 2.333, -11.33], [0.093, 7.221, -10.685], [1.96, 2.096, -9.921], [3.096, 5.983, -10.095], [5.567, 5.806, -9.932], [5.915, 2.027, -9.935], [1.917, 4.17, -8.643], [2.134, 8.0, -8.601], [6.011, 7.948, -8.54], [5.992, 3.949, -8.415], [3.914, 3.996, -7.137], [0.056, 7.995, -7.117], [0.005, 4.049, -7.083], [4.044, 0.007, -7.036], [4.003, 5.99, -5.686], [3.993, 2.023, -5.67], [8.024, 6.028, -5.659], [8.044, 2.003, -5.71], [6.015, 2.005, -4.253], [6.015, 6.015, -4.253], [2.005, 2.005, -4.253], [2.005, 6.015, -4.253], [6.015, 4.01, -2.835], [6.015, 0.0, -2.835], [2.005, 4.01, -2.835], [2.005, 0.0, -2.835], [0.0, 0.0, -1.418], [0.0, 4.01, -1.418], [4.01, 0.0, -1.418], [4.01, 4.01, -1.418], [0.0, 2.005, 0.0], [0.0, 6.015, 0.0], [4.01, 2.005, 0.0], [4.01, 6.015, 0.0], [2.005, 6.015, 1.418], [2.005, 2.005, 1.418], [6.015, 6.015, 1.418], [6.015, 2.005, 1.418], [2.005, 0.0, 2.835], [2.005, 4.01, 2.835], [6.015, 0.0, 2.835], [6.015, 4.01, 2.835], [4.01, 4.01, 4.253], [4.01, 0.0, 4.253], [8.019, 4.01, 4.253], [8.019, 0.0, 4.253], [4.013, 6.025, 5.702], [4.006, 1.996, 5.66], [8.023, 6.025, 5.701], [8.016, 1.996, 5.66], [6.01, 1.984, 7.056], [2.0, 1.984, 7.056], [6.018, 6.026, 7.124], [2.008, 6.026, 7.124], [6.02, 3.962, 8.504], [2.011, 3.962, 8.504], [6.009, 0.054, 8.613], [2.0, 0.054, 8.614], [8.011, 0.875, 9.931], [4.002, 0.876, 9.931], [0.003, 3.451, 10.002], [4.013, 3.451, 10.002], [6.004, 5.888, 10.942], [1.994, 5.888, 10.94], [3.989, 7.905, 12.206], [7.999, 7.906, 12.206], [5.982, 2.221, 13.071], [1.972, 2.222, 13.072], [7.984, 4.588, 13.431], [3.976, 4.588, 13.432], [5.987, 6.654, 14.544], [1.976, 6.651, 14.543], [3.974, 0.89, 15.191], [-0.024, 0.89, 15.193], [-0.025, 3.753, 16.318], [3.985, 3.752, 16.319], [5.986, 1.448, 16.375], [1.976, 1.457, 16.393], [3.983, 7.718, 18.011], [-0.024, 7.722, 18.017], [5.992, 5.404, 18.037], [1.976, 5.407, 18.038], [3.98, 4.841, 19.364], [-0.021, 4.838, 19.371], [5.994, 2.525, 19.389], [1.98, 2.533, 19.441], [5.992, 6.444, 21.097], [1.98, 6.454, 21.142], [3.895, 0.779, 21.075], [0.063, 0.79, 21.082], [5.977, 1.264, 22.084], [1.994, 1.442, 22.489], [4.029, 3.747, 22.67], [-0.075, 3.694, 22.733]]}, "structure_relaxed_in_r2scan": {"lattice_angstrom": [[8.019, 0.0, 0.0], [0.0, 8.019, 0.0], [1.151, 2.217, 40.694]], "species": ["La", "La", "Si", "Si", "As", "Si", "Si", "La", "La", "As", "La", "La", "As", "As", "As", "La", "Ga", "Ga", "Ga", "Ga", "As", "As", "As", "As", "Ga", "Ga", "Ga", "Ga", "As", "As", "As", "As", "Ga", "Ga", "Ga", "Ga", "As", "As", "As", "As", "Ga", "Ga", "Ga", "Ga", "As", "As", "As", "As", "Ga", "Ga", "Ga", "Ga", "As", "As", "As", "As", "Ga", "Ga", "Ga", "Ga", "As", "As", "As", "As", "Ga", "Ga", "Ga", "Ga", "As", "As", "As", "As", "Ga", "Ga", "Ga", "Ga", "La", "La", "As", "As", "La", "La", "As", "As", "La", "La", "Si", "Si", "La", "La", "Si", "Si", "La", "La", "Si", "Si", "Si", "Si", "La", "La", "La", "La", "Si", "Si", "Si", "Si", "La", "La"], "cartesian_positions_angstrom": [[2.833, 5.662, -16.394], [6.844, 5.708, -16.384], [0.848, 3.295, -16.239], [4.88, 3.419, -16.325], [4.745, 7.898, -16.297], [2.908, 2.924, -14.942], [6.853, 2.843, -14.954], [0.967, 0.599, -14.384], [4.943, 0.697, -13.578], [7.053, 6.597, -13.492], [4.922, 4.616, -12.98], [0.925, 4.294, -13.155], [2.71, 6.687, -12.628], [7.994, 2.04, -11.442], [3.983, 2.328, -11.29], [0.102, 7.234, -10.748], [1.989, 2.105, -9.919], [3.13, 6.038, -10.046], [5.583, 5.796, -10.006], [5.967, 2.05, -9.903], [1.967, 4.16, -8.607], [2.116, 8.016, -8.574], [6.023, 7.939, -8.55], [6.025, 3.975, -8.401], [3.955, 3.98, -7.122], [0.042, 8.01, -7.121], [0.033, 4.055, -7.081], [4.058, 0.002, -7.054], [4.009, 5.99, -5.679], [3.997, 2.008, -5.658], [8.029, 6.037, -5.656], [8.043, 2.012, -5.696], [6.015, 2.005, -4.253], [6.015, 6.015, -4.253], [2.005, 2.005, -4.253], [2.005, 6.015, -4.253], [6.015, 4.01, -2.835], [6.015, 0.0, -2.835], [2.005, 4.01, -2.835], [2.005, 0.0, -2.835], [0.0, 0.0, -1.418], [0.0, 4.01, -1.418], [4.01, 0.0, -1.418], [4.01, 4.01, -1.418], [0.0, 2.005, 0.0], [0.0, 6.015, 0.0], [4.01, 2.005, 0.0], [4.01, 6.015, 0.0], [2.005, 6.015, 1.418], [2.005, 2.005, 1.418], [6.015, 6.015, 1.418], [6.015, 2.005, 1.418], [2.005, 0.0, 2.835], [2.005, 4.01, 2.835], [6.015, 0.0, 2.835], [6.015, 4.01, 2.835], [4.01, 4.01, 4.253], [4.01, 0.0, 4.253], [8.019, 4.01, 4.253], [8.019, 0.0, 4.253], [4.016, 6.022, 5.691], [4.011, 1.993, 5.646], [8.026, 6.022, 5.691], [8.022, 1.993, 5.646], [6.016, 1.966, 7.041], [2.007, 1.966, 7.045], [6.022, 6.01, 7.12], [2.013, 6.01, 7.123], [6.029, 3.946, 8.48], [2.02, 3.946, 8.484], [6.019, 0.032, 8.584], [2.009, 0.032, 8.587], [8.023, 0.919, 9.87], [4.014, 0.918, 9.87], [0.012, 3.477, 9.994], [4.026, 3.476, 9.994], [6.014, 5.902, 10.966], [2.005, 5.896, 10.98], [3.999, 7.906, 12.137], [8.006, 7.906, 12.136], [5.971, 2.275, 13.067], [1.96, 2.267, 13.074], [7.977, 4.585, 13.487], [3.963, 4.586, 13.489], [5.979, 6.674, 14.516], [1.966, 6.671, 14.527], [3.972, 0.91, 15.185], [-0.038, 0.91, 15.184], [-0.034, 3.769, 16.398], [3.978, 3.771, 16.396], [5.979, 1.47, 16.401], [1.97, 1.471, 16.4], [3.972, 7.743, 18.049], [-0.031, 7.742, 18.054], [5.981, 5.415, 18.119], [1.971, 5.418, 18.119], [3.969, 4.879, 19.506], [-0.025, 4.875, 19.498], [5.986, 2.549, 19.487], [1.97, 2.534, 19.488], [5.989, 6.475, 21.223], [1.963, 6.493, 21.237], [3.918, 0.781, 21.119], [0.026, 0.809, 21.11], [5.981, 1.309, 22.22], [1.988, 1.441, 22.529], [4.014, 3.742, 22.779], [-0.068, 3.698, 22.841]]}}], "notes_on_the_results": {"notes": ["in cell 1 the two interfaces together are rich in the semiconductor's anions, as the search could choose among a face's endings and add atoms; a real contact with fewer to draw on could have another barrier", "in its cell the two crystals have mixed, so the interface isn't abrupt: the barrier there is that of the mixed layer found, and not of the contact's own crystal and face, and the interface energy includes the heat of that reaction, as far as this thin cell and short search let it go", "the search could add or remove atoms at the chemical potentials given, as if from a reservoir, and the interface energy includes what that gained; had the two crystals been their only source, with pure elements left over, the same cells would give −0.17 J/m², or less if those elements reacted in turn", "the calculated gap is 0.2 to 0.4 eV narrower than the measured one"]}, "run_times": ["structure search with the learned potential PET-MAD, 3 runs (108 to 174 atoms): 373 to 657 s each on 16 vCPUs (AMD EPYC).", "r²SCAN relaxation in our DFT code (108 atoms): 159 s on 16 vCPUs (AMD EPYC).", "r²SCAN single point in our DFT code (108 atoms): 583 s on 16 vCPUs (AMD EPYC)."]}